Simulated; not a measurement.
{"formula": "BiScS2", "space_group": "P3m1", "property": "optical response and colour of a metal", "method": {"name": "r²SCAN+rVV10", "program": "dft", "known_error": "In our tests on 21 metals, its reflectance near 633 nm missed the measured one by 4 percentage points in the median, but by 19 to 28 in copper, TiN and AuAl₂, and in an earlier test by 38 in VN."}, "notes": ["The spectrum is that of independent particles, without local fields or spin–orbit coupling. The free electrons' damping isn't calculated, but taken as 0.1 eV. The transitions between bands are smeared by 0.1 eV, and their lifetimes, which would smooth peaks and dips, are left out.", "A reflectance is a flat surface's at normal incidence, and the colour is that of its mirror reflection in daylight. They and ε are means over polarisations. The film is free-standing and has that mean ε, and the sunlight is AM1.5G. The sphere is far smaller than the wavelength, and a value for a range is a mean over photon energy. The dip is the lowest clear local minimum from 390 to 750 nm, and its place is only rough.", "Local fields would change ε most for light polarised perpendicular to its layers.", "The lowest plasmon is taken as the first energy at which ε₁ rises through zero with an ε₂ under 2, or under 5 if that zero is sharp. The strongest peak of energy loss can lie far higher."], "structure": {"cell": {"a": 3.643, "c": 8.24}, "sites": [["Bi", "1a", 0, 0, 0], ["Sc", "1b", "1/3", "2/3", 0.4976], ["S", "1a", 0, 0, 0.3158], ["S", "1c", "2/3", "1/3", 0.6668]], "relaxed_in": "r²SCAN+rVV10", "starting_structure": "a calculated one from the Alexandria database"}, "values": {"unscreened_plasma_energy_of_free_electrons_eV": 4.28, "least_unscreened_plasma_energy_over_polarisations_eV": 0.35, "polarisation_of_plasmon_and_onset": "across c", "lowest_plasmon_eV": 7.46, "interband_onset_eV": 1.21, "reflectance_percent": {"450 nm": 31, "550 nm": 38, "633 nm": 34, "650 nm": 34}, "permittivity_at_633_nm": {"ε1": 7.6, "ε2": 6.7}, "dip_in_reflectance": {"wavelength_nm": 450, "reflectance_percent": 31}, "interband_ε2": {"0.5 eV": 0.0, "0.75 eV": 0.0, "1 eV": 0.23, "1.25 eV": 1.4, "1.5 eV": 3.6, "2 eV": 6.6, "3 eV": 11, "5 eV": 6.3}, "colour_CIELAB": {"L*": 67, "a*": -7, "b*": 5, "C*": 8}, "sunlight_absorbed_by_an_opaque_piece_percent": 56, "daylight_through_a_10_nm_film_percent": 44, "width_of_hyperbolic_range_eV": 0.97, "absorption_of_a_small_sphere_in_water_um2_per_um3": {"400 to 700 nm": 13, "700 to 1350 nm": 11}, "mean_interband_ε2_from_800_to_2500_nm": 0.95}, "ground_state": {"method": "r²SCAN+rVV10", "program": "dft", "energy_above_hull_meV_per_atom": 77, "magnetic_order": "none"}, "notes_on_the_results": {"notes": ["The free electrons' plasma energy is 4.28 eV (5.2 across c and 0.3 along c). The plasmon is given for light polarised across c, where the crystal conducts best. That polarisation's ε₁ first rises through zero at 1.37 eV, but with an ε₂ of 3.6 that is too damped to count as a plasmon. With such a loss a zero counts only if its width is under a fifth of its energy, and this one's width is 0.28 eV, which depends on the assumed damping. The lowest zero that is sharp, or has little loss, is the plasmon at 7.46 eV. By axis, the lowest plasmons are: 7.46 eV (a zero at 1.37 eV is too damped) across c and none under 8 eV (a zero at 5.03 eV is too damped) along c.", "Up to 8 eV, the mean ε₂ of the transitions between bands has local peaks of 9.6 at 2.5 eV, 15 at 3.3 eV and 9.7 at 3.9 eV. For light polarised across c, the ε₂ of the transitions between bands first reaches 1 at 1.21 eV. A clear window, in which it stays under 1 just above the plasmon, is looked for only where the plasmon lies under 5 eV.", "At 633 nm, depending on the polarisation, it reflects 33% across c and 35% along c, a contrast of 2 points.", "Between 0.5 and 5 eV, a small sphere of it in water absorbs with its most prominent peak at 1.25 eV, where its cross-section for each volume is 33 μm² per μm³ and ε is −3.7 + 2.7i for the polarisation that absorbs most. By 5 eV that cross-section has risen further, to 63. The sphere's plasmon needs ε₁ near −3.5 and a small ε₂.", "From 0.3 eV, the lowest energy that is looked at, to 1.27 eV the crystal is hyperbolic: ε₁ is negative for one polarisation and positive for another, and in both larger in size than ε₂. The loss matters least at 0.84 eV, where ε is −27 + 4.6i across c and 12 + 0.03i along c. Its upper end is set by the negative ε₁, and just beyond it ε is −2.7 + 2.8i across c."]}, "run_times": {"this_property": ["r²SCAN+rVV10 single point with independent-particle optics (4 atoms, 864 k-points, 53 bands, k·p interpolation between the k-points): 30 s on 4 vCPUs (Intel Xeon)."]}}